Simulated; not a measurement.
{"formula": "CeIr3Si2", "space_group": "P6/mmm", "property": "magnetic moments under pressure", "method": {"name": "r²SCAN, from cells of slightly less and more volume with the shape and atoms relaxed, at 0 K", "program": "dft", "known_error": "In our tests of r²SCAN on three strongly magnetic metals, the net moment's fall with pressure was within 12% of the measured one in two of them, but three times too small in YFe₂, and in 29 crystals whose d ln m/d ln V was 1 or more, another meta-GGA found no magnetic order in half, and typically differed by a factor of two in the rest."}, "notes": ["The values leave out spin–orbit coupling.", "The remaining notes are on the crystal's structure and ground state.", "A real form can lie above another if it is made at high pressure or temperature. DFT can also misrank two forms, as r²SCAN puts rutile above anatase, and hcp Co above bcc.", "r²SCAN leaves the 4f electron of trivalent Ce at the Fermi level, which can make an insulator a metal. A partly filled 4f shell has several states in r²SCAN, and a calculation can end in one that is up to 0.1 eV per atom above the lowest.", "r²SCAN can give a metal moments that are too large, or that the real one lacks, and can choose the wrong order."], "caution": "Some of these results are doubtful; see the notes after them.", "structure": {"cell": {"a": 5.596, "c": 3.664}, "sites": [["Ce", "1a", 0, 0, 0], ["Ir", "3g", 0.5, 0, 0.5], ["Si", "2c", "1/3", "2/3", 0]], "relaxed_in": "r²SCAN", "starting_structure": "a calculated one from the Materials Project"}, "values": {"log_moment_slope_with_log_volume": null, "hydrostatic_bulk_modulus_GPa": null}, "ground_state": {"method": "r²SCAN", "program": "dft", "energy_above_hull_meV_per_atom": 63, "magnetic_order": "antiferromagnetic"}, "notes_on_the_results": {"notes": ["Under pressure the cell has a strain that costs next to nothing, so no slope is given.", "Its elastic constants didn't settle whether the structure is mechanically stable, and these results are for it with its symmetry kept.", "The remaining notes are on the crystal's structure and ground state.", "Another structure of this formula, a measured one (COD 1008679) in space group Imma, lies 35 meV per atom below the crystal."]}, "run_times": {"this_property": ["r²SCAN relaxation in a fixed cell, 5 runs (24 atoms, 256 k-points, spin-polarised): from 6.0 min (3 steps) to 32 min (18 steps) on 16 vCPUs (AMD EPYC), summing to 78 min."]}}